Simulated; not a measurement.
{"formula": "NaFePO4", "space_group": "Pnma", "property": "electronic permittivity and Born charges", "method": {"name": "HSE06 perturbation theory, with the ions held, on the structure from r²SCAN+U (U = 2.5 eV on Fe), in its magnetic order", "program": "dft", "known_error": "In our tests of HSE06 on 15 magnetic insulators, beside four in which it gave no value or didn't finish, the electronic permittivity was typically 6% from the measured one, and no crystal's mean error was much over 10%, except in two compounds of Eu, whose values were 20 and 51% too high."}, "notes": ["The indices and the reflectance, at normal incidence, hold well below the gap and above the vibrations, and the polarisability is by Clausius and Mossotti's relation. A single permittivity is a mean over directions, and the single index and the reflectance follow from the mean electronic permittivity. The principal indices are listed lowest first, and the birefringence is their spread.", "Tensors have x along a and y in the plane of a and b, and a Born tensor is that of the atom at its site's listed position, with a row for each direction of the field. An element's sites are numbered in the structure's order.", "The structure's stability wasn't tested in HSE06.", "The remaining notes are on the crystal's structure and ground state.", "In our tests on oxides, the gap in r²SCAN with a U missed measured ones by 0.5 eV on average, and was about as often too wide as too narrow.", "r²SCAN+U can choose the wrong magnetic order, or give one to a crystal that really has none."], "caution": "The crystal's structure or ground state is in some doubt; see the notes after the results.", "structure": {"cell": {"a": 9.005, "b": 6.854, "c": 5.034}, "sites": [["Na", "4c", 0.1499, 0.25, 0.4707], ["Fe", "4a", 0, 0, 0], ["P", "4c", 0.3245, 0.25, 0.9664], ["O", "4c", 0.1519, 0.25, 0.9557], ["O", "4c", 0.3838, 0.25, 0.2543], ["O", "8d", 0.1204, 0.5673, 0.3203]], "relaxed_in": "r²SCAN+U (U = 2.5 eV on Fe)", "starting_structure": "a measured one from the Crystallography Open Database"}, "values": {"electronic_permittivity": 2.86, "refractive_index": 1.69, "principal_refractive_indices": [1.677, 1.696, 1.7], "birefringence": 0.023, "reflectance_below_the_gap": 0.066, "electronic_polarisability_Å3_per_formula_unit": 7.1, "electronic_permittivity_tensor": [[2.88, 0, 0], [0, 2.81, 0], [0, 0, 2.89]], "born_charges_e": [{"site": "Na", "mean": 1.11, "tensor": [[1.13, 0, -0.01], [0, 1.09, 0], [-0.04, 0, 1.12]]}, {"site": "Fe", "mean": 2.42, "tensor": [[2.31, 0.16, 0.37], [-0.16, 2.42, -0.3], [0.29, 0.1, 2.53]]}, {"site": "P", "mean": 3.6, "tensor": [[3.77, 0, 0.09], [0, 3.31, 0], [-0.23, 0, 3.74]]}, {"site": "O1", "mean": -1.82, "tensor": [[-2.75, 0, -0.06], [0, -1.51, 0], [0.13, 0, -1.19]]}, {"site": "O2", "mean": -1.78, "tensor": [[-1.49, 0, -0.56], [0, -1.41, 0], [-0.53, 0, -2.45]]}, {"site": "O3", "mean": -1.77, "tensor": [[-1.49, -0.37, -0.43], [-0.42, -1.95, -0.64], [-0.47, -0.59, -1.87]]}]}, "measured": ["Measured: refractive index 1.695 (maricite, at 589 nm)."], "ground_state": {"method": "r²SCAN+U", "program": "dft", "energy_above_hull_meV_per_atom": 0, "magnetic_order": "antiferromagnetic"}, "notes_on_the_results": {"notes": ["The remaining notes are on the crystal's structure and ground state.", "The lowest calculated mixture of competing phases rests on the fitted energy of Fe, with which that metal's compounds are usually off by 0.1 eV for each of its atoms, and seldom by over 0.3. Alloys and other metal-rich compounds of Fe are left out in r²SCAN+U, and one of them might lower the mixture."]}, "run_times": {"this_property": ["HSE06 single point (28 atoms, 12 k-points, spin-polarised): 3.6 min on 16 vCPUs (AMD EPYC).", "HSE06 DFPT permittivity and Born charges with their ground state (28 atoms, 12 k-points, further k-points of its own for the field's response, spin-polarised): 4.4 min on 32 vCPUs (AMD EPYC).", "Together these used 3.3 vCPU-hours."]}}